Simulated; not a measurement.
{"formula": "La2O3", "space_group": "P-3m1", "property": "a dopant's or impurity's charge states, levels and formation energy", "of": {"defect": "Ba on La's site"}, "series": ["Guests on La's site in La2O3 (P-3m1)", "Ba on La's site in different crystals"], "results": {"r²SCAN": {"method": {"name": "r²SCAN supercell at one k-point, searched from several starting structures in PBEsol, corrected for its size, and set against HSE06's band edges, with the energies of the states that are stable or nearly so from a larger supercell of 120 atoms", "program": "VASP 6.6.1 for the supercells and the alignment of the band edges, and our DFT code for the host's permittivities, gap in HSE06 and competing phases, with our own scripts for the search, the relaxations and the size correction", "known_error": "As it's run here, 23 levels of single acceptors were 0.20 eV from measured ones on average, or 48% of their mean depth, and mostly too deep. It gave no value for 1 more, which may be the harder ones. The tests of the method as it's run here weren't blind: the calculation, and our rules for which values count, were refined after results on those cases had been seen, though nothing was fitted to them. With earlier builds and no larger supercell, a blind test missed our pass mark on 15 acceptors, whose depths were 0.20 eV from measured ones on average (75% of the mean depth), and mostly too large. Formation energies were checked only for 8 interstitial 3d metals in Si, and were 0.43 eV (16%) from measured ones on average, and mostly too low.", "formation_energies": "They are VASP's, all lowered by 0.04 eV, which is our DFT code's difference from it on single points at a charge of −1, each with its own elements. That is because VASP's PAW files here are lighter."}, "values": {"host_band_gap_in_HSE06_eV": 5.28, "stable_charges": [1, -1], "transition_levels": [{"charges": "+1/-1", "above_valence_band_eV": 0.96, "below_conduction_band_eV": 4.33}], "formation_energy_with_fermi_level_at_valence_band_top_eV": {"+1": 0.3, "-1": 2.21}, "growth_for_these_energies": {"favours_the_defect": "most", "chemical_potentials_from_elements_at_0_K_eV": {"Ba": -4.49, "La": -7.53}, "in_equilibrium_with": ["O₂ gas at 1000 K and 1 bar", "solid BaLa₂O₄ from the Materials Project"]}, "further_charges_may_be_stable": true}, "bader_charges": {"method": "Bader's partition of r²SCAN's density in our DFT code, on VASP's structures and spins, in units of e. They are usually much smaller than formal charges.", "by_the_cell's_charge": {"+1": {"guest": 1.52, "atom_that_it_replaces": 2.09, "nearest_neighbours": [{"element": "O", "count": 7, "mean_charge": -1.31, "in_the_perfect_crystal": -1.4}]}, "−1": {"guest": 1.5, "atom_that_it_replaces": 2.09, "nearest_neighbours": [{"element": "O", "count": 7, "mean_charge": -1.4, "in_the_perfect_crystal": -1.4}]}}}, "second_code": {"method": "Our DFT code repeated the stable states in r²SCAN as single points on VASP's structures and spins, with its own PAW files and its own energies of the elements. It then searched each for a lower electronic state, with the spin free and the atoms held. The structures, the band edges, any change in a larger supercell and any hydrogen-like estimate are taken from the first calculation, so those aren't checked.", "levels_above_valence_band": {"(+1/−1)": {"VASP_eV": 0.96, "dft_eV": 0.97, "difference_as_percent_of_the_gap": 0.2}}, "formation_energy_from_the_elements_in_mid_gap": {"VASP_eV": 2.65, "dft_eV": 2.61, "difference_as_percent": -1.5}, "search_by_charge": {"+1": "It found no state more than 0.05 eV lower.", "−1": "It found no state more than 0.05 eV lower."}}}, "HSE06": {"method": {"name": "HSE06 supercell at one k-point, with the atoms relaxed from where r²SCAN left them after a search in PBEsol, and also from where the other hybrid did, and corrected for its size, with r²SCAN's changes of energy in a larger supercell of 120 atoms", "program": "Our DFT code, after the semilocal runs in VASP 6.6.1, with our own scripts for the search, the relaxations and the size correction", "known_error": "As it's run here, 22 levels of single acceptors were 0.12 eV from measured ones on average, or 29% of their mean depth. It gave no value for 2 more, which may be the harder ones. The tests of the method as it's run here weren't blind: the calculation, and our rules for which values count, were refined after results on those cases had been seen, though nothing was fitted to them."}, "values": {"host_band_gap_eV": 5.23, "stable_charges": [2, 1, -1], "transition_levels": [{"charges": "+2/+1", "above_valence_band_eV": 0.36, "below_conduction_band_eV": 4.88}, {"charges": "+1/-1", "above_valence_band_eV": 1.09, "below_conduction_band_eV": 4.14}]}}, "DD-RSH-CAM": {"method": {"name": "DD-RSH-CAM supercell at one k-point, with the atoms relaxed from where r²SCAN left them after a search in PBEsol, and also from where the other hybrid did, and corrected for its size, with r²SCAN's changes of energy in a larger supercell of 120 atoms", "program": "Our DFT code, after the semilocal runs in VASP 6.6.1, with our own scripts for the search, the relaxations and the size correction", "known_error": "As it's run here, 20 levels of single acceptors were 0.53 eV from measured ones on average, or 122% of their mean depth, and mostly too deep. We count that as a miss. It gave no value for 4 more, which may be the harder ones. The tests of the method as it's run here weren't blind: the calculation, and our rules for which values count, were refined after results on those cases had been seen, though nothing was fitted to them."}, "values": {"host_band_gap_eV": 6.23, "stable_charges": [2, 1, -1], "further_charges_may_be_stable": true, "transition_levels": [{"charges": "+2/+1", "above_valence_band_eV": 1.33, "below_conduction_band_eV": 4.91}, {"charges": "+1/-1", "below_conduction_band_eV": 4.36}]}}}, "formation_energy_from_the_elements_in_mid_gap": {"about": "The guest comes from its element at 0 K, and any atom that it replaces returns to its own, so no compound limits their chemical potentials. The Fermi level is in the middle of HSE06's gap, and each method has its own lowest charge there. The elements have r²SCAN's structures and magnetic orders in each method, but for weak moments and moves worth under 0.05 eV, and any change that r²SCAN found in a larger supercell is added in each. Unless it's noted otherwise, the r²SCAN and rev-vdW-DF2 values are VASP's, shifted by our DFT code's difference from it on single points in r²SCAN. The HSE06 value comes from the same code and supercells as its levels, with no dispersion forces. The rev-vdW-DF2 value comes from single points in VASP on r²SCAN's structures and spins, at each charge within 0.5 eV of the lowest in r²SCAN. HSE06's and rev-vdW-DF2's formation energies haven't been checked against measurements. HSE06's value rests on elemental La, and a hybrid is poorly suited to a metal with partly filled d bands.", "r²SCAN": {"program": "VASP, shifted towards our DFT code", "charge": -1, "energy_eV": 2.61}, "HSE06": {"program": "our DFT code", "charge": -1, "energy_eV": 2.68, "by_charge_with_fermi_level_at_valence_band_top_eV": {"+1": 3.11, "−1": 5.3}}, "rev-vdW-DF2": {"program": "VASP, shifted towards our DFT code", "charge": -1, "energy_eV": 2.24}}, "explaining_quantities": {"about": "These are for the first supercell, and the charges that came out stable, except those whose energy is only an estimate. Each functional relaxes from the last one's structure, and stops once it's predicted to gain under 8 meV more (16 in r²SCAN, after its first step), so distances may be a few hundredths of an Å off its own minimum, or still the last one's. One k-point can split bonds that should be equal, by as much as 6% for a soft centre in a narrow gap, and so a splitting of that size doesn't show a real distortion. A guest's move off its site may be false too. Orbitals are Kohn–Sham ones at the supercell's one k-point, which misses the band edges, and count from that functional's own valence-band top with no correction for the cell's charge, so they aren't transition levels. The nearest atoms needn't all be bonded.", "host_band_edges_on_r²SCAN's_structure_with_the_mean_potentials_aligned": {"r²SCAN": {"valence_band_top_eV": 0.0, "conduction_band_bottom_eV": 4.24}, "HSE06": {"valence_band_top_eV": -0.69, "conduction_band_bottom_eV": 4.59}}, "host_static_permittivity_in_r²SCAN_principal_values": [26.7], "r²SCAN": {"moments_and_shares": "within VASP's atomic spheres", "nearest_atoms_of_the_replaced_atom_Å": {"O": [2.36, 2.36, 2.36, 2.45, 2.73, 2.73, 2.73]}, "by_charge": {"+1": {"nearest_atoms_Å": {"O": [2.54, 2.55, 2.61, 2.78, 2.88, 2.89, 3.07]}, "guest_off_its_site_Å": 0.23, "largest_move_of_a_host_atom_Å": 1.64, "the_cell's_moment_μB": 0, "highest_filled_orbital": {"eV": -0.04, "percent_on_the_guest": 1}, "lowest_empty_orbital": {"eV": 3.42, "percent_on_the_guest": 4}}, "-1": {"nearest_atoms_Å": {"O": [2.55, 2.55, 2.55, 2.71, 2.85, 2.86, 2.86]}, "guest_off_its_site_Å": 0.1, "largest_move_of_a_host_atom_Å": 0.21, "the_cell's_moment_μB": 0, "highest_filled_orbital": {"eV": -0.04, "percent_on_the_guest": 1}, "lowest_empty_orbital": {"eV": 4.34, "percent_on_the_guest": 1}}}}, "HSE06": {"moments_and_shares": "Hirshfeld's and Voronoi's, in our DFT code", "nearest_atoms_of_the_replaced_atom_Å": {"O": [2.36, 2.36, 2.36, 2.44, 2.73, 2.73, 2.73]}, "by_charge": {"+2": {"nearest_atoms_Å": {"O": [2.5, 2.55, 2.58, 2.78, 2.87, 2.9, 2.99]}, "guest_off_its_site_Å": 0.21, "largest_move_of_a_host_atom_Å": 1.52, "the_cell's_moment_μB": 1, "moment_on_the_guest_μB": 0.01, "highest_filled_orbital": {"eV": -0.07, "percent_on_the_guest": 2}, "lowest_empty_orbital": {"eV": 1.69, "percent_on_the_guest": 2}}, "+1": {"nearest_atoms_Å": {"O": [2.52, 2.53, 2.59, 2.79, 2.88, 2.9, 3.11]}, "guest_off_its_site_Å": 0.21, "largest_move_of_a_host_atom_Å": 1.64, "the_cell's_moment_μB": 0, "highest_filled_orbital": {"eV": -0.05, "percent_on_the_guest": 0}, "lowest_empty_orbital": {"eV": 5.06, "percent_on_the_guest": 8}}, "-1": {"nearest_atoms_Å": {"O": [2.54, 2.54, 2.54, 2.69, 2.86, 2.86, 2.87]}, "guest_off_its_site_Å": 0.09, "largest_move_of_a_host_atom_Å": 0.21, "the_cell's_moment_μB": 0, "highest_filled_orbital": {"eV": -0.05, "percent_on_the_guest": 1}, "lowest_empty_orbital": {"eV": 5.4, "percent_on_the_guest": 2}}}}, "DD-RSH-CAM": {"moments_and_shares": "Hirshfeld's and Voronoi's, in our DFT code", "nearest_atoms_of_the_replaced_atom_Å": {"O": [2.36, 2.36, 2.36, 2.44, 2.73, 2.73, 2.73]}, "by_charge": {"+3": {"is_settled": false, "nearest_atoms_Å": {"O": [2.45, 2.47, 2.56, 2.61, 2.72, 2.86, 2.94]}, "guest_off_its_site_Å": 0.26, "largest_move_of_a_host_atom_Å": 2.49, "the_cell's_moment_μB": 2, "moment_on_the_guest_μB": 0.03, "highest_filled_orbital": {"eV": -0.1, "percent_on_the_guest": 0}, "lowest_empty_orbital": {"eV": 3.1, "percent_on_the_guest": 3}}, "+2": {"nearest_atoms_Å": {"O": [2.46, 2.53, 2.57, 2.8, 2.86, 2.88, 3.03]}, "guest_off_its_site_Å": 0.19, "largest_move_of_a_host_atom_Å": 1.59, "the_cell's_moment_μB": 1, "moment_on_the_guest_μB": 0.02, "highest_filled_orbital": {"eV": -0.06, "percent_on_the_guest": 1}, "lowest_empty_orbital": {"eV": 3.27, "percent_on_the_guest": 3}}, "+1": {"nearest_atoms_Å": {"O": [2.51, 2.53, 2.6, 2.8, 2.86, 2.92, 3.16]}, "guest_off_its_site_Å": 0.21, "largest_move_of_a_host_atom_Å": 1.66, "the_cell's_moment_μB": 0, "highest_filled_orbital": {"eV": -0.07, "percent_on_the_guest": 0}, "lowest_empty_orbital": {"eV": 6.22, "percent_on_the_guest": 8}}, "-1": {"nearest_atoms_Å": {"O": [2.54, 2.54, 2.54, 2.69, 2.87, 2.87, 2.87]}, "guest_off_its_site_Å": 0.09, "largest_move_of_a_host_atom_Å": 0.22, "the_cell's_moment_μB": 0, "highest_filled_orbital": {"eV": -0.06, "percent_on_the_guest": 1}, "lowest_empty_orbital": {"eV": 6.44, "percent_on_the_guest": 2}}}}}, "structure": {"host": {"relaxed_in": "r²SCAN", "relaxed_by": "our DFT code", "cell": {"a": 3.935, "c": 6.127}, "sites": [["La", "2d", "1/3", "2/3", 0.2462], ["O", "1a", 0, 0, 0], ["O", "2d", "1/3", "2/3", 0.6461]], "starting_structure": "a calculated one from the Materials Project"}, "defect_in_r²SCAN": {"supercell_vectors_Å": [[7.871, 0.0, -6.127], [-3.935, 6.816, -6.127], [3.935, 6.816, 6.127]], "the_16_nearest_atoms_from_the_guest_by_charge_Å": {"+1": [["O", -2.0, -1.3, 0.87], ["O", 2.04, -1.29, 0.84], ["O", 0.01, 0.04, 2.61], ["O", -2.2, 1.03, -1.34], ["O", 2.33, 1.09, -1.3], ["O", -0.06, -2.54, -1.37], ["O", 0.05, 3.02, -0.55], ["O", 0.04, -0.13, -3.41], ["La", 0.03, 2.15, -2.89], ["La", 2.06, -1.26, -2.8], ["La", -1.93, -1.34, -2.87], ["La", 1.9, -1.19, 3.2], ["La", -3.91, -0.12, 0.17], ["La", -1.93, -1.23, 3.25], ["La", 3.98, -0.13, 0.19], ["La", -1.87, -3.52, 0.25]], "-1": [["O", -0.02, 2.42, 0.79], ["O", 2.1, -1.2, 0.8], ["O", -2.09, -1.23, 0.79], ["O", 0.0, 0.0, 2.71], ["O", 2.1, 1.28, -1.45], ["O", 0.09, -2.46, -1.45], ["O", -2.18, 1.16, -1.44], ["O", -0.01, -0.01, -3.47], ["La", 0.02, 2.3, -2.89], ["La", 1.97, -1.18, -2.9], ["La", -2.02, -1.12, -2.89], ["La", 2.01, -1.13, 3.19], ["La", -0.04, 2.31, 3.19], ["La", -1.99, -1.18, 3.19], ["La", 1.96, 3.43, 0.11], ["La", 3.95, 0.04, 0.1]]}}}, "notes": {"on all the methods": ["Charges from +3 to −1 were calculated, in a supercell of 60 atoms whose images lie 10.0 Å apart. There, at one mean-value k-point, away from Γ, VASP relaxed 87 defect structures with PBEsol, and then, with r²SCAN, the best at each charge that the defect held. A relaxation stops, often at its first step in the second functional, once it is predicted to gain under 4 meV more in the first or 8 meV in the second (16 after its first step), and that gain is counted. One that runs out of steps may have up to 50 meV left. The size correction (after Kumagai and Oba) uses a static permittivity of 26 to 27 by axis. Of the structures in PBEsol, 52 began from random distortions, at charges of +3, +2, +1, 0 and −1, and 44 of these came to no usable end. Where PBEsol left other forms near the best there, the lowest few were relaxed in r²SCAN too. Last, at +1, nine in PBEsol began with two of the host's O atoms joined, which led to a lower state at a charge of +2 and +1. That stage, with its finds carried to nearby charges, lowered the first supercell's own state by 0.38 eV at +2 and 0.41 eV at +1.", "Much of the conduction-band bottom lies on La, whose 4f levels r²SCAN misplaces, so the defect's levels are less sure than usual.", "This Ba has no valence electron left to give once the defect's charge is −1, so at +1 the further holes are on the host's atoms.", "Only the nearest neighbours are listed, so longer bonds may be left out.", "Every value leaves out spin–orbit coupling, which in r²SCAN hardly changes the host's gap.", "The host was relaxed with its symmetry kept. On a coarser k-mesh that both codes took, VASP's gap with the supercell's PAW files differs from our DFT code's in HSE06 by +0.012 eV (+0.2%), and in DD-RSH-CAM by +0.013 eV (+0.2%).", "DD-RSH-CAM's share of exact exchange comes from the electronic permittivity in r²SCAN, and wasn't made self-consistent. Fitted to the screening in the random-phase approximation on r²SCAN's bands, its inverse range is 1.44 Å⁻¹.", "The search can still miss a lower structure. In 91 settled defects of a random sample, twelve further random starting structures at each charge that they held lowered the least energy at some Fermi level by over 0.1 eV in 11, in r²SCAN's first supercell. The median of those falls was 0.4 eV (17% of the gap), and the largest 1.9 eV. Counting unstable charges too, 27 of 424 states fell by over 0.1 eV. This record's values include no such further random structures.", "At a charge of +2 and +1, the search's last stage replaced its earlier state, for a gain of under 0.5 eV. That earlier state could still be the lower in a larger supercell or a hybrid.", "To scale any error here, 0.1 eV is 1.9% of this crystal's gap in HSE06. The tests and other runs of ours that the methods' notes cite mostly used earlier builds of the programs."], "on r²SCAN": ["At a charge of +3, HSE06's search found another spin lower, by up to 0.93 eV. That may not have been run or counted in r²SCAN, so its energy there may be too high, and a level wrong or missing.", "Aligned by the mean electrostatic potential, HSE06's valence-band top lies 0.69 eV below r²SCAN's, and its conduction-band bottom 0.35 eV above r²SCAN's, whose gap is 4.24 eV with the supercell's settings. Unless it is said below, a deep level stays put while those edges move, so its depth changes by that edge's shift.", "With r²SCAN, VASP also relaxed the states that are stable or nearly so in a larger supercell, of 120 atoms whose images lie 13.6 Å apart, and corrected them likewise. That changed their energies by +0.05 eV at +2, +0.04 eV at +1, +0.01 eV at 0, 0.00 eV at 0 with the hole trapped, +0.01 eV at 0 with the hole trapped in another way and −0.02 eV at −1. The results include those changes, while the structures and the relaxation that follows a capture are the first cell's. Any other charge takes the change of the nearest one that was repeated without a trapped carrier. Counting from the valence-band top, the first cell alone gave (+1/−1) at 0.99 eV.", "The level (+1/−1) takes more than one electron at once (negative U), and there the charge 0 lies 0.29 eV higher with its hole self-trapped (and its self-interaction taken out).", "At a charge of −1, it has 7 O at 2.55 to 2.86 Å, where La had 7 O at 2.37 to 2.73 Å. At a charge of +1, it has 7 O at 2.54 to 3.07 Å, where La had 7 O at 2.37 to 2.73 Å, and one O atom has moved 1.6 Å off its site, and two O have formed a bond of 1.51 Å.", "The following capture's numbers are only for information, and aren't settled, since one of its two states is never stable. At a charge of 0 the defect can capture an electron from the conduction-band bottom, which frees 4.62 eV. The atoms then move, by 3.6 amu^½ Å in mass-weighted distance, and give 1.06 eV to phonons, so the emission peaks at 3.56 eV. Of that relaxation, 0.34 eV is the correction for the cell's size, mostly for the ions' polarisation beyond it. The motion and its forces are only those within the cell. By the forces that set off that motion, the phonons' mean energy is 40 meV, and so the Huang–Rhys factor is 26. That makes the band 0.48 eV wide at half its height in the cold, and 0.60 eV at 300 K. The two states' parabolas cross 3.0 eV up, which is the classical barrier to capture without light. Any error in HSE06's gap passes into these energies. This capture is at the level (0/−1), 0.67 eV above the valence-band top and 4.62 eV below the conduction-band bottom. That isn't among the levels above, since the state at a charge of 0 misses being stable by 0.29 eV where it comes nearest. In that state the hole traps itself. 61% of its orbital is on one O, with 21% on another O nearby. The first O's 6 bonds to La, of 2.64 to 2.85 Å, change by between −0.10 and +0.24 Å. The O moves 0.21 Å relative to those neighbours.", "With the Fermi level at the valence-band top, the formation energy is 1.55 eV at a charge of 0. By these runs that charge is never stable.", "O₂ is taken as no richer than at 1000 K and 1 bar, and all else is at 0 K. With the Fermi level less than 3.07 eV below the conduction-band bottom its energy is below zero, so it would form until it had pushed the Fermi level back.", "At a charge of +3 and +2, where it isn't stable, the last carriers may be the band's own, which only so small a cell holds near the defect. HSE06 often makes so wide a gap too narrow, by a few tenths of an eV or, in the widest, by over 2 eV, so levels may lie further from one edge or both than is given, and one just inside the true gap may be missed. The edges' error also passes into the formation energies of charged states, and of those with a shallow or localised carrier.", "The chemical potentials rest on energies at 0 K in r²SCAN, by our DFT code, of the elements, the host and any competing phases, each relaxed within its symmetry and searched for lower magnetic states in small cells. Those phases were picked from lists of known and predicted crystals by earlier calculations and learned potentials' estimates, so one may have been missed. Unmeasured cells that seem to be only the host with a little of the guest weren't counted.", "Between the charges +1 and −1 this Ba's Bader charge changes by only 0.02 e, so the carriers that make that difference probably lie mostly on the host's atoms."], "on HSE06": ["Our DFT code then relaxed the perfect cell and seven of the defect's structures in HSE06, on the same lattice. The perfect cell's atoms moved by up to 0.01 Å, which gained 0.01 eV, and the defect's structures were given the same moves beforehand. The valence-band top and the gap of 5.23 eV are HSE06's by our DFT code for the crystal's own cell, whose atoms were relaxed likewise, but on a k-mesh and with its symmetry kept. That narrowed the gap by 0.05 eV.", "At each structure's end our DFT code searched for a lower electronic state, with the net spin free. The atoms were held in that search, so it can miss a state that is lower only once they have moved. At a charge of +3 the state that counts is that search's, with two unpaired electrons, and lies 0.93 eV below the state with no net spin from which the search began, which is part of its gain on relaxing.", "At a charge of +2 the defect was also relaxed from the structure and spin that it has in DD-RSH-CAM, which gave no clearly lower state that it holds tightly.", "With r²SCAN, VASP also relaxed the states that are stable or nearly so in a larger supercell, of 120 atoms whose images lie 13.6 Å apart, and corrected them likewise. That changed their energies by +0.05 eV at +2, +0.04 eV at +1, 0.00 eV at 0 and −0.02 eV at −1. HSE06 wasn't run in that cell, and its energies at those charges are given the same changes. Any other charge takes the change of the nearest one that was repeated without a trapped carrier. Where its own hole is spread and not trapped, that state takes the change of the one without it.", "As the Fermi level rises through the gap, the defect's charge goes from +2 to +1, then −1. (+2/+1) lies 0.36 eV above the valence-band top and 4.88 eV below the conduction-band bottom. (+1/−1) lies 1.09 eV above the valence-band top and 4.14 eV below the conduction-band bottom. It takes more than one electron at once (negative U), and there the charge 0 lies 0.48 eV higher.", "Counting from the valence-band top, the study from r²SCAN's energies, in HSE06's gap of 5.28 eV on r²SCAN's structure, has (+1/−1) at 0.96 eV.", "At a charge of −1, it has 7 O at 2.54 to 2.87 Å, where La had 7 O at 2.36 to 2.73 Å. At a charge of +1, it has 6 O at 2.52 to 2.90 Å, where La had 7 O at 2.36 to 2.73 Å (of which 1 O is now 3.11 Å away), and one O atom has moved 1.6 Å off its site, and two O have formed a bond of 1.47 Å. At a charge of +2, with one unpaired electron and 73% of the atoms' spin on one O, it has 7 O at 2.50 to 2.99 Å, where La had 7 O at 2.36 to 2.73 Å, and one O atom has moved 1.5 Å off its site, and two O have formed a bond of 1.47 Å.", "The defect's own relaxation in HSE06 gained 1.08 eV at +3, 0.43 eV at +2, 0.06 eV at +1, 0.02 eV at 0 and 0.02 eV at −1.", "The following capture's numbers are only for information, and aren't settled, since one of its two states isn't counted as stable. At a charge of 0 the defect can capture an electron from the conduction-band bottom, which frees 4.62 eV. Of that relaxation, 0.31 eV is the correction for the cell's size, mostly for the ions' polarisation beyond it. The motion and its forces are only those within the cell. By the forces that set off that motion, the phonons' mean energy is 42 meV, and so the Huang–Rhys factor is 44. That makes the band 0.66 eV wide at half its height in the cold, and 0.80 eV at 300 K. The two states' parabolas cross 1.0 eV up, which is the classical barrier to capture without light. Any error in HSE06's gap passes into these energies. This capture is at the level (0/−1), 0.61 eV above the valence-band top and 4.62 eV below the conduction-band bottom. That isn't among the levels above, since the state at a charge of 0 misses being stable by 0.48 eV where it comes nearest. In that state, with one unpaired electron and 90% of the atoms' spin on two O, it has 7 O at 2.53 to 2.94 Å, where La had 7 O at 2.36 to 2.73 Å, and one O atom has moved 1.2 Å off its site.", "In the study in r²SCAN, the last hole at a charge of +2 is bound hardly more deeply, if at all, than one that traps itself in the perfect crystal, which gains 0.55 eV with its self-interaction avoided. So it may belong or pass to the host, and that charge may not be stable. HSE06 often makes so wide a gap too narrow, by a few tenths of an eV or, in the widest, by over 2 eV, so levels may lie further from one edge or both than is given, and one just inside the true gap may be missed.", "The search can miss holes that are trapped on separate anions, and the hybrid was given a further start for them only where its notes say so, on one choice of atoms. So a state with several holes may lie lower than any here, by some tenths of an eV or more, which would move or add levels on the valence band's side."], "on DD-RSH-CAM": ["Our DFT code then relaxed the perfect cell and seven of the defect's structures in DD-RSH-CAM, on the same lattice. The perfect cell's atoms moved by up to 0.01 Å, which gained 0.03 eV, and the defect's structures were given the same moves beforehand. The valence-band top and the gap of 6.23 eV are DD-RSH-CAM's by our DFT code for the crystal's own cell, whose atoms were relaxed likewise, but on a k-mesh and with its symmetry kept. That narrowed the gap by 0.07 eV. DD-RSH-CAM's share of exact exchange falls from 100% at short range to 22% at long range, which is the inverse of the crystal's electronic permittivity, and is half way between at 0.3 Å.", "A charge of +3 isn't counted, since its last carriers may belong to the host, and stay near the defect only in so small a cell. But it may be a real state of the defect.", "At each structure's end our DFT code searched for a lower electronic state, with the net spin free. The atoms were held in that search, so it can miss a state that is lower only once they have moved. At a charge of +3 the state that counts is that search's, with two unpaired electrons, and lies 1.96 eV below the state with no net spin from which the search began, which is part of its gain on relaxing.", "At a charge of +2 the defect was also relaxed from the structure and spin that it has in HSE06, which gave no clearly lower state that it holds tightly.", "With r²SCAN, VASP also relaxed the states that are stable or nearly so in a larger supercell, of 120 atoms whose images lie 13.6 Å apart, and corrected them likewise. That changed their energies by +0.05 eV at +2, +0.04 eV at +1, 0.00 eV at 0 and −0.02 eV at −1. DD-RSH-CAM wasn't run in that cell, and its energies at those charges are given the same changes. Any other charge takes the change of the nearest one that was repeated without a trapped carrier. Where its own hole is spread and not trapped, that state takes the change of the one without it.", "It takes more than one electron at once (negative U), and there the charge 0 lies 0.38 eV higher.", "Counting from the valence-band top, the study from r²SCAN's energies, in HSE06's gap of 5.3 eV, has (+1/−1) at 0.96 eV. That puts (+1/−1) 4.33 eV below HSE06's conduction-band bottom.", "At a charge of −1, it has 7 O at 2.54 to 2.87 Å, where La had 7 O at 2.36 to 2.73 Å. At a charge of +1, it has 6 O at 2.51 to 2.92 Å, where La had 7 O at 2.36 to 2.73 Å (of which 1 O is now 3.16 Å away), and one O atom has moved 1.7 Å off its site, and two O have formed a bond of 1.46 Å. At a charge of +2, with one unpaired electron and 86% of the atoms' spin on one O, it has 6 O at 2.46 to 2.88 Å, where La had 7 O at 2.36 to 2.73 Å (of which 1 O is now 3.03 Å away), and one O atom has moved 1.6 Å off its site, and two O have formed a bond of 1.46 Å. At a charge of +3, with two unpaired electrons and 89% of the atoms' spin on three O, it has 7 O at 2.45 to 2.94 Å, where La had 7 O at 2.36 to 2.73 Å, and lies 0.3 Å off the site, and one O atom has moved 2.5 Å off its site, and two O have formed a bond of 1.27 Å.", "The defect's own relaxation in DD-RSH-CAM gained 2.37 eV at +3, 0.65 eV at +2, 0.09 eV at +1, 0.04 eV at 0 and 0.03 eV at −1.", "The following capture's numbers are only for information, and aren't settled, since one of its two states isn't counted as stable. At a charge of 0 the defect can capture an electron from the conduction-band bottom, which frees 4.74 eV. The atoms then move, by 7.7 amu^½ Å in mass-weighted distance, and give 1.84 eV to phonons, so the emission peaks at 2.90 eV. Of that relaxation, 0.26 eV is the correction for the cell's size, mostly for the ions' polarisation beyond it. The motion and its forces are only those within the cell. By the forces that set off that motion, the phonons' mean energy is 42 meV, and so the Huang–Rhys factor is 44. That makes the band 0.65 eV wide at half its height in the cold, and 0.80 eV at 300 K. The two states' parabolas cross 1.1 eV up, which is the classical barrier to capture without light. Any error in DD-RSH-CAM's gap passes into these energies. This capture is at the level (0/−1), 1.49 eV above the valence-band top and 4.74 eV below the conduction-band bottom. That isn't among the levels above, since the state at a charge of 0 misses being stable by 0.38 eV where it comes nearest. In that state, with one unpaired electron and 66% of the atoms' spin on one O, it has 7 O at 2.53 to 2.95 Å, where La had 7 O at 2.36 to 2.73 Å, and one O atom has moved 1.2 Å off its site.", "In the study in r²SCAN, the last hole at a charge of +2 is bound hardly more deeply, if at all, than one that traps itself in the perfect crystal, which gains 0.55 eV with its self-interaction avoided. So it may belong or pass to the host, and that charge may not be stable. In our tests on oxides of Zn, Cd or main-group metals, DD-RSH-CAM's gap was usually wider than the measured one, in nine of them by 0.7 eV on average. So this gap may be too wide, and levels may lie nearer one edge or both than is given.", "The search can miss holes that are trapped on separate anions, and the hybrid was given a further start for them only where its notes say so, on one choice of atoms. So a state with several holes may lie lower than any here, by some tenths of an eV or more, which would move or add levels on the valence band's side."]}, "run_times": ["HSE06 single point, with a search for lower states, in our DFT code, 2 runs (60 atoms): 315 to 318 s each on 8 vCPUs (AMD EPYC, Intel Xeon).", "HSE06 relaxation, with a search for lower states, in our DFT code, 9 runs (60 atoms): 194 to 4,941 s each on 8 vCPUs (AMD EPYC, Intel Xeon).", "HSE06 band edges of the host in our DFT code (5 atoms): 12 s on 16 vCPUs (AMD EPYC).", "HSE06 relaxation of the host's own cell in our DFT code (5 atoms): 23 s on 8 vCPUs (AMD EPYC).", "HSE06 band edges of the host in our DFT code (5 atoms): 26 s on 8 vCPUs (AMD EPYC).", "DD-RSH-CAM single point, with a search for lower states, in our DFT code, 2 runs (60 atoms): 382 to 476 s each on 8 vCPUs (AMD EPYC, Intel Xeon).", "DD-RSH-CAM relaxation, with a search for lower states, in our DFT code, 9 runs (60 atoms): 399 to 14,427 s each on 8 vCPUs (AMD EPYC, Intel Xeon).", "DD-RSH-CAM band edges of the host in our DFT code (5 atoms): 14 s on 16 vCPUs (AMD EPYC).", "DD-RSH-CAM relaxation of the host's own cell in our DFT code (5 atoms): 40 s on 8 vCPUs (Intel Xeon).", "DD-RSH-CAM band edges of the host in our DFT code (5 atoms): 98 s on 8 vCPUs (Intel Xeon).", "HSE06 single point of a reference in our DFT code, 2 runs (1 to 4 atoms): 19 to 67 s each on 8 vCPUs (AMD EPYC).", "r²SCAN single point, with a search for lower states, in our DFT code, 3 runs (60 atoms): 45 to 129 s each on 8 vCPUs (AMD EPYC, Intel Xeon).", "r²SCAN single point of a reference in our DFT code, 2 runs (1 to 4 atoms): 2 to 5 s each on 8 vCPUs (AMD EPYC)."]}